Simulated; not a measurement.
{"formula": "BaTiTeO6", "space_group": "P312", "property": "quasiparticle band gap", "method": {"name": "G₀W₀ from r²SCAN with the DFT code's correction for the incomplete basis, without phonons or spin–orbit coupling, but for the values that name the coupling", "program": "The DFT code, with the basis correction from", "known_error": "In our tests on 28 compounds of Ti, V or Cr, G₀W₀ from r²SCAN with the basis correction and the self-energy's diagonal alone missed 9 measured band gaps by 0.3 eV on average (by 6% in the median) and by 0.9 at worst, and was too wide in 7 and too narrow in 2. It lay from 0.27 eV below to 2.61 eV above the 19 measured optical gaps, which excitons can lower, and differed from them by 32% in the median. Spin–orbit coupling was included in 24 of those tests."}, "notes": ["For the gap with spin–orbit coupling, each band edge is moved as the coupling moves it in r²SCAN.", "Excitons absorb light below this gap: by some tens of meV in a covalent semiconductor, by up to several tenths of an eV in an oxide, and by 1 to 4 eV where molecular ions or separate groups, such as NO₂⁻ or VO₄³⁻, hold them.", "Coordinates of k are in the reciprocal axes of the conventional cell."], "caution": "Some of these results are doubtful; see the notes after them.", "structure": {"cell": {"a": 5.233, "c": 5.748}, "sites": [["Ba", "1a", 0, 0, 0], ["Ti", "1d", "1/3", "2/3", 0.5], ["Te", "1f", "2/3", "1/3", 0.5], ["O", "6l", 0.3937, 0.0057, 0.6904]], "relaxed_in": "r²SCAN", "starting_structure": "a calculated one, made by putting other elements into a structure from the Materials Project or the Crystallography Open Database and relaxing it with the learned potential PET-OMat"}, "values": {"band_gap_eV": 4.78, "gap_type": "direct, or nearly so", "valence_top_at": "Γ", "conduction_bottom_at": "Γ", "least_direct_gap_eV": 4.78, "numerical_error_eV": 0.25, "quasiparticle_weight_at_valence_top": 0.76, "quasiparticle_weight_at_conduction_bottom": 0.77, "gap_between_the_same_states_in_r²SCAN_eV": 2.96, "gap_between_the_same_states_with_bare_exchange_eV": 14.4, "band_gap_with_spin_orbit_eV": 4.77, "least_direct_gap_with_spin_orbit_eV": 4.77}, "ground_state": {"method": "r²SCAN", "program": "dft", "energy_above_hull_meV_per_atom": 0, "band_gap_eV": 2.96, "band_gap_with_spin_orbit_eV": 2.96, "magnetic_order": "none"}, "notes_on_the_results": {"notes": ["Other k-points, in another valley or along a flat band, lie so near an edge in energy that whether the gap is direct is too close to tell. Taken at face value, the valence band is 0.05 eV lower at a point near k = (0.37, 0.25, 0.14) than at Γ.", "On 48 k-points, with the screening and the empty bands cut off at 100 eV, G₀W₀'s gap is an unconverged 4.68 eV between the final edge states. Extrapolating the mesh, from 24 and 48 points, changes that by −0.01 eV. The DFT code's own correction for the incomplete basis, taken from two further runs on that finer mesh, one without it and one with it and with the program's own choice of bands and screening cutoff, changes it by +0.10 eV. The numerical error is about ±0.25 eV, mostly from the basis. The basis's share of that error isn't measured for this crystal, but is taken as 40% of the correction, and at least 0.25 eV.", "The compact d levels of Ti converge very slowly with the basis in GW, so where they form a band edge, the gap rests on the DFT code's correction for that basis, and may be off by a few tenths of an eV. Its accuracy isn't established for Ti, where the error may be larger.", "Spin–orbit coupling changes r²SCAN's gap by under 0.02 eV.", "As is usual, this G₀W₀ takes only the self-energy's diagonal, and linearises the quasiparticle equation. The weights Z are from the runs without the basis correction.", "The DFT code gives the quasiparticle levels and their correction for the basis, and our own scripts extrapolate them in k-points and interpolate them onto a denser mesh of k-points."]}, "run_times": {"this_property": ["G₀W₀@r²SCAN quasiparticle energies with their ground state, 2 runs (9 atoms, 347 bands, 100 eV screening cutoff): 39 s (24 k-points) and 65 s (48 k-points) on 4 vCPUs (Intel Xeon).", "r²SCAN single point with band energies, 2 runs (9 atoms, 81 k-points): 6 s (bands at 9 k-points) and 7 s (bands at 1 k-point) on 4 vCPUs (Intel Xeon).", "G₀W₀@r²SCAN quasiparticle energies without the basis correction, with their ground state (9 atoms, 48 k-points, 347 bands, 100 eV screening cutoff): 33 s on 4 vCPUs (Intel Xeon).", "G₀W₀@r²SCAN quasiparticle energies with the basis correction, with their ground state (9 atoms, 48 k-points, 232 bands, 100 eV screening cutoff): 36 s on 4 vCPUs (Intel Xeon).", "r²SCAN+SOC single point with band energies (9 atoms, 81 k-points, with a search for the band edges over many further k-points): 8 s on 16 vCPUs (AMD EPYC).", "Together these used 15 vCPU-minutes."]}}